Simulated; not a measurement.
{"formula": "NiCoSb2S2", "space_group": "P2_1", "property": "orbital make-up of the electronic states", "method": {"name": "r²SCAN, with Löwdin's projections of the states", "program": "our DFT code", "known_error": "In our tests on 61 crystals, our DFT code and VASP agreed within 0.05 eV on a centre and 1 point on a share nine times in ten, but another choice of orbitals often changes a share by 10 to 60% of itself, and typically moves a centre by 0.1 eV, or by 0.3 for an early metal's d and 0.7 for a metal's p."}, "notes": ["Our DFT code projects the states on free atoms' orbitals, made orthogonal by Löwdin's method, and our own script averages over energy, so counts and shares are approximate.", "A shell's centre is the mean energy of the middle 80% of its filled states, over all its element's atoms, and its marks are the means around their 10% and 90% points. Its count includes its share of the bonds, so a formally empty shell has one too.", "Energies are from the Fermi level, and states are counted down to −12 eV, or −17 for Sb 5s, Sb 5p and S 3p. A shell may have gaps between its marks, so its centre is a mean and needn't be a level. Weight in a distant band can pull a mark far out, and the centre too.", "Densities of states are of both spins, and are converged to about 5%, except beside narrow peaks and in dips. Those at the Fermi level are averaged over about 0.1 eV, so beside a steep edge they take in its tail.", "The rest of the states lies in shells that aren't named, such as most elements' outer s, or in no orbital, as between the atoms. Most metals' empty p shells aren't projected on, so their neighbours' counts and shares take in part of that weight.", "These states are calculated without spin–orbit coupling, which would split Sb 5p.", "The remaining notes are on the crystal's structure and ground state.", "r²SCAN can give a metal moments that are too large, or that the real one lacks, and can choose the wrong order."], "values": {"filled_shells": {"Ni 3d": {"electrons_per_atom": 8.8, "centre_eV": -2.52, "lower_mark_eV": -4.3, "upper_mark_eV": -1.5}, "Co 3d": {"electrons_per_atom": 7.9, "centre_eV": -1.84, "lower_mark_eV": -4.0, "upper_mark_eV": -0.9}, "Sb 5s": {"electrons_per_atom": 1.8, "centre_eV": -9.42, "lower_mark_eV": -12.1, "upper_mark_eV": -4.2}, "Sb 5p": {"electrons_per_atom": 3.0, "centre_eV": -3.87, "lower_mark_eV": null, "upper_mark_eV": -1.3}, "S 3p": {"electrons_per_atom": 4.6, "centre_eV": -4.52, "lower_mark_eV": -7.4, "upper_mark_eV": -1.7}}, "states_at_the_fermi_level_per_eV_per_atom": 0.17, "mean_states_per_eV_per_atom_in_ranges_from_the_fermi_level": {"−1.5 to 0 eV": 0.66, "−0.3 to 0 eV": 0.31, "0 to 0.3 eV": 0.12, "0 to 1.5 eV": 0.39}, "shares_at_the_fermi_level_percent": {"Co 3d": 28, "S 3p": 23, "Ni 3d": 19, "Sb 5p": 18, "Sb 5s": 7, "the rest": 5}, "states_at_the_fermi_level_per_eV_per_atom_of_its_element": {"Ni 3d": 0.2, "Co 3d": 0.29, "Sb 5s": 0.038, "Sb 5p": 0.092, "S 3p": 0.12}}, "structure": {"cell": {"a": 5.905, "b": 5.903, "c": 5.901, "beta": 89.97}, "sites": [["Ni", "2a", 0.0175, 0, 0.2324], ["Co", "2a", 0.4843, 0.0338, 0.7333], ["Sb", "2a", 0.1299, 0.3937, 0.3744], ["Sb", "2a", 0.3781, 0.6462, 0.8781], ["S", "2a", 0.1247, 0.1356, 0.8661], ["S", "2a", 0.385, 0.8959, 0.3733]], "relaxed_in": "r²SCAN", "starting_structure": "a calculated one from the Materials Project"}, "ground_state": {"method": "r²SCAN", "program": "our DFT code", "energy_above_hull_meV_per_atom": 20, "magnetic_order": "ferromagnetic"}, "notes_on_the_results": {"notes": ["Part of Sb 5p lies far down, among the s bands, which pull its lower mark down to −9.0 eV, so that isn't given as a value.", "Within 1.5 eV of the Fermi level the density of states, per eV and atom and averaged over about 0.1 eV, is highest (1.47) at −1.40 eV. Within 1.5 eV of the Fermi level it is lowest (0.097) at +0.15 eV."]}, "run_times": {"this_property": ["Our DFT code, r²SCAN single point with density of states (12 atoms, 6×6×6 k-mesh, 11×11×11 k-mesh for the density of states, spin-polarised): 2.9 min on 16 vCPUs (AMD EPYC)."]}}